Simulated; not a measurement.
{"molecule": "HCOOH", "what": "How formic acid ionises, takes up an electron and breaks into ions, in the gas", "formula": "CH2O2", "smiles": "OC=O", "about": "Each species is calculated as one molecule in vacuum, in its lowest form found. Molecules are chosen to fill series, and some have never been made.", "series": ["The ions of the acids RCOOH, in the gas", "Ions by the loss of OH from the acids RCOOH, in the gas", "Ions by the loss of H from the acids RCOOH, in the gas"], "method": {"program": "PySCF 2.15.1, with density fitting. Our own code converges most of its orbitals, by direct minimisation, moves the atoms, and does some of its sums in a faster order.", "structures": "Relaxed in ωB97X-D3(BJ) and def2-TZVP (def2-SVP on C and H past 12 atoms), with core potentials beyond Kr, and with diffuse s and p functions for an anion. Differences of its forces gave the harmonic vibrations. Hirshfeld's charges and spins rest on spherical, spin-restricted Hartree–Fock atoms in their ground configurations, with fractional fillings.", "search": "A neutral's shapes, conformers and spins were searched with the learned potential OrbMol-v2, and then with DFT. Each ion was relaxed in its likely spins, first in def2-SVP, from the neutral's structure, from forms that the potential proposed and, with up to 8 atoms, from stretched and bent ones. It's the lowest form that any start reached, even if its bonds changed. Other isomers weren't searched for, and may lie lower.", "energies": "Differences of single points on those structures, with all electrons and scalar relativity (X2C), in x2c-TZVPPall with diffuse s, p and d functions (on H, x2c-TZVPall with a diffuse s). Each electronic state is the lowest found in ωB97X-D3(BJ), and the other methods start from it. Open shells are unrestricted, and so is a singlet where that was found to lower it. The main method is ωB97M-V, whose VV10 term is added after convergence, and B2GP-PLYP is a double hybrid. Each species has the spin that is lowest in ωB97M-V, unless all three other functionals put another lower. PBE0, and r²SCAN more so, tend to spread a hole or an extra electron too widely, which makes such ions too stable. An anion counts only if it holds its electron, in ωB97M-V and at its own structure, since the energy of one that doesn't depends on the basis.", "CCSD(T)": "On BHandHLYP's determinant of the same state, in x2c-QZVPPall with diffuse s to f functions (on H, x2c-TZVPPall with diffuse s and p). The empty orbitals are cut to the natural ones with fillings over about 10⁻⁴, and MP2 adds the rest. The valence is correlated, with the outer core of groups 1 to 12 and the filled d shell of groups 13 and 14. It isn't extrapolated to a complete basis.", "shared_terms": "Every method's value includes the same spin–orbit shift, from two-component X2C with Boettger's screening, in a split-valence basis, with 30% exact and 70% non-collinear Slater exchange, whose spin part is scaled where a transition metal's spin would otherwise change. In tests that scaling itself lowered a state by up to 0.14 eV (2% of an ionisation energy), and which states had it isn't recorded. The shift can also miss much of a degenerate level's lowering, which matters most in small radicals of heavy metals. Adiabatic values and thresholds are for 0 K, with the same unscaled zero-point energies. Vertical ones have none. An affinity is positive where the anion lies below the neutral.", "neutrals_whose_search_was_refined_in_PBE0-D3(BJ)_in_dft": ["OH", "O2CH"]}, "checks_against_measurements": ["On 58 measured vertical ionisation energies of main-group molecules (all closed-shell, and mostly halides, hydrides and organics), ωB97M-V is off by a mean of 0.14 eV (1.3%), which passes the limit of 3% that was set beforehand, as do its trends. Its mean signed error is -0.7%, and its largest is 0.64 eV. Its differences between related molecules are 8% off, and 123 of the 123 that are clearly not zero have the right sign. The other methods' mean errors are PBE0-D3(BJ) 2.6% on 58, r²SCAN-D4 3.9% on 58, B2GP-PLYP-D3(BJ) 1.5% on 58, CCSD(T) 0.8% on 57.", "On 34 measured adiabatic ionisation energies of main-group molecules (mostly small hydrides, halides and alkyls, and none of Ga, In, Sn or Zn), ωB97M-V is off by a mean of 0.16 eV (1.6%), which passes the limit of 3% that was set beforehand, as do its trends. Its mean signed error is -1.5%, and its largest is 0.49 eV. Its differences between related molecules are 6% off, and 62 of the 63 that are clearly not zero have the right sign. The other methods' mean errors are PBE0-D3(BJ) 2.0% on 52, r²SCAN-D4 2.6% on 52, B2GP-PLYP-D3(BJ) 1.4% on 52, CCSD(T) 0.7% on 52. Cases that ωB97M-V was probably fitted to don't count for it.", "On 16 measured thresholds of dissociative ionisation (of halomethanes, three hydrides and three carbonyls), ωB97M-V is off by a mean of 0.25 eV (2.1%), which passes the limit of 3% that was set beforehand, as do its trends. Its mean signed error is -2.1%, and its largest is 0.86 eV. Its differences between related molecules are 8% off, and 20 of the 21 that are clearly not zero have the right sign. The other methods' mean errors are PBE0-D3(BJ) 0.8% on 16, r²SCAN-D4 2.1% on 16, B2GP-PLYP-D3(BJ) 4.0% on 16, CCSD(T) 1.0% on 14.", "Vertical affinities and the other thresholds have no check of their own."], "check_of_the_search": "120 of these molecules, of up to 25 atoms, were drawn at random and calculated again from other starts, with twice the search. Of 63 main-group ones, 59 kept their ionisation energies and adiabatic affinity within 0.05 eV (about 0.5% of an ionisation energy), and in 1 a value changed by over 0.2 eV or only one search found the ion. Of 57 with a transition metal, 54 kept their ionisation energies and adiabatic affinity within 0.05 eV (about 0.5% of an ionisation energy), and in none a value changed by over 0.2 eV or only one search found the ion.", "check_in_a_second_code": "Psi4 1.11 repeated ωB97M-V's single points for 56 small molecules drawn at random, from its own first guess and with no search for the electronic state. Of 99 adiabatic ionisation energies and affinities, 88 agree within 0.02 eV (about 0.2% of an ionisation energy, or 1% of an affinity), and 9 differ by over 0.1 eV. In 8 of those Psi4's total energies are the higher, as they would be if it stopped in a higher state. The median difference is 0.3 meV. ", "ionisation": {"vertical_ionisation_energy": {"eV": {"ωB97M-V": 11.44, "PBE0-D3(BJ)": 11.34, "r²SCAN-D4": 11.25, "B2GP-PLYP-D3(BJ)": 11.54, "CCSD(T)": 11.57}, "agreement": "They agree on its sign, and span 0.32 eV (3% of ωB97M-V's).", "of_which_eV": {"spin–orbit": 0.0}}, "adiabatic_ionisation_energy": {"eV": {"ωB97M-V": 11.14, "PBE0-D3(BJ)": 11.04, "r²SCAN-D4": 10.99, "B2GP-PLYP-D3(BJ)": 11.23, "CCSD(T)": 11.27}, "agreement": "They agree on its sign, and span 0.28 eV (3% of ωB97M-V's).", "of_which_eV": {"zero-point": -0.04, "spin–orbit": 0.0}}, "the_ion's_relaxation_from_the_neutral's_structure_in_ωB97M-V_eV": -0.26, "the_orbital_that_is_emptied_in_ωB97M-V": {"percent_on": {"O 2p": 88, "H 1s": 9}, "rms_radius_Å": 1.2, "without_that_electron_it_is_a": "doublet"}}, "attachment": {"notes": ["At the neutral's structure, HCOOH⁻ isn't bound in these calculations, so no vertical affinity is given.", "No form of HCOOH⁻ was found that holds its electron and lies less than 1 eV above HCOOH, in ωB97X-D3(BJ) and without zero-point energy."]}, "breaking": {"a_threshold_is": "The least energy that an electron has to bring, for two parts at rest in their lowest forms. An ion can appear later than that, since no barrier or rate of breaking is calculated, and attachment happens only at the molecule's resonances, which aren't calculated either. A negative threshold means that the step gives out energy. To break a bond into neutrals or an ion pair, an electron usually has to excite the molecule first, which can take several eV more than the energy given. Only the breaks that are listed were calculated, and another, such as one within a ligand or the loss of H2 or HX, may need less.", "breaks": [{"parts": [{"species": "HCO", "name": "formyl radical", "spins": {"HCO": "doublet", "HCO⁺": "singlet", "HCO⁻": "singlet"}, "in_ωB97M-V_eV": {"adiabatic ionisation energy": 8.2, "adiabatic electron affinity": 0.35}}, {"species": "OH", "name": "hydroxyl radical", "spins": {"OH": "doublet", "OH⁺": "triplet", "OH⁻": "singlet"}, "in_ωB97M-V_eV": {"adiabatic ionisation energy": 12.98, "adiabatic electron affinity": 1.7}}], "thresholds": [{"bond dissociation energy at 0 K": "HCOOH → HCO + OH", "eV": {"ωB97M-V": 4.64, "PBE0-D3(BJ)": 4.63, "r²SCAN-D4": 4.54, "B2GP-PLYP-D3(BJ)": 4.56, "CCSD(T)": 4.61}, "agreement": "They agree on its sign, and span 0.10 eV (2% of ωB97M-V's).", "of_which_eV": {"zero-point": -0.34, "spin–orbit": 0.0}}, {"dissociative ionisation": "e⁻ + HCOOH → HCO⁺ + OH + 2 e⁻", "eV": {"ωB97M-V": 12.84, "PBE0-D3(BJ)": 13.03, "r²SCAN-D4": 12.99, "B2GP-PLYP-D3(BJ)": 12.74, "CCSD(T)": 12.73}, "agreement": "They agree on its sign, and span 0.30 eV (2% of ωB97M-V's).", "of_which_eV": {"zero-point": -0.25, "spin–orbit": 0.0}, "dissociation_energy_of_HCOOH⁺_into_these_in_ωB97M-V_eV": 1.7}, {"dissociative ionisation": "e⁻ + HCOOH → HCO + OH⁺ + 2 e⁻", "eV": {"ωB97M-V": 17.62, "PBE0-D3(BJ)": 17.58, "r²SCAN-D4": 17.54, "B2GP-PLYP-D3(BJ)": 17.48, "CCSD(T)": 17.53}, "agreement": "They agree on its sign, and span 0.14 eV (1% of ωB97M-V's).", "of_which_eV": {"zero-point": -0.38, "spin–orbit": 0.0}, "dissociation_energy_of_HCOOH⁺_into_these_in_ωB97M-V_eV": 6.48}, {"dissociative attachment": "e⁻ + HCOOH → HCO⁻ + OH", "eV": {"ωB97M-V": 4.29, "PBE0-D3(BJ)": 4.4, "r²SCAN-D4": 4.32, "B2GP-PLYP-D3(BJ)": 4.35, "CCSD(T)": 4.3}, "agreement": "They agree on its sign, and span 0.11 eV (3% of ωB97M-V's).", "of_which_eV": {"zero-point": -0.41, "spin–orbit": 0.0}}, {"dissociative attachment": "e⁻ + HCOOH → HCO + OH⁻", "eV": {"ωB97M-V": 2.94, "PBE0-D3(BJ)": 3.05, "r²SCAN-D4": 2.93, "B2GP-PLYP-D3(BJ)": 2.82, "CCSD(T)": 2.83}, "agreement": "They agree on its sign, and span 0.23 eV (8% of ωB97M-V's).", "of_which_eV": {"zero-point": -0.33, "spin–orbit": 0.0}}, {"ion pair": "e⁻ + HCOOH → HCO⁺ + OH⁻ + e⁻", "eV": {"ωB97M-V": 11.13, "PBE0-D3(BJ)": 11.45, "r²SCAN-D4": 11.37, "B2GP-PLYP-D3(BJ)": 11.0, "CCSD(T)": 10.95}, "agreement": "They agree on its sign, and span 0.50 eV (4% of ωB97M-V's).", "of_which_eV": {"zero-point": -0.24, "spin–orbit": 0.0}}]}, {"parts": [{"species": "O2CH", "name": "the neutral radical of the formato ligand", "spins": {"O2CH": "doublet", "O2CH⁺": "singlet", "O2CH⁻": "singlet"}, "in_ωB97M-V_eV": {"adiabatic ionisation energy, to O2CH⁺ (rearranged)": 7.45, "adiabatic electron affinity": 3.5}, "notes": ["O2CH⁺ has 1 stretched or broken C–H bond (1.91 Å) and 1 new O–H contact at a bonding distance (0.99 Å).", "In the search's def2-SVP, the lowest form with the neutral's bonds is a triplet 4.2 eV higher, which may not be a minimum."]}, {"species": "H", "name": "hydrogen atom", "spins": {"H": "doublet", "H⁺": "singlet", "H⁻": "singlet"}, "in_ωB97M-V_eV": {"adiabatic ionisation energy": 13.45, "adiabatic electron affinity": 0.76}}], "thresholds": [{"bond dissociation energy at 0 K": "HCOOH → O2CH + H", "eV": {"ωB97M-V": 4.76, "PBE0-D3(BJ)": 4.54, "r²SCAN-D4": 4.38, "B2GP-PLYP-D3(BJ)": 4.78, "CCSD(T)": 4.83}, "agreement": "They agree on its sign, and span 0.45 eV (9% of ωB97M-V's).", "of_which_eV": {"zero-point": -0.44, "spin–orbit": 0.0}}, {"dissociative ionisation": "e⁻ + HCOOH → O2CH⁺ (rearranged) + H + 2 e⁻", "eV": {"ωB97M-V": 12.2, "PBE0-D3(BJ)": 12.19, "r²SCAN-D4": 12.19, "B2GP-PLYP-D3(BJ)": 12.14, "CCSD(T)": 12.25}, "agreement": "They agree on its sign, and span 0.11 eV (1% of ωB97M-V's).", "of_which_eV": {"zero-point": -0.34, "spin–orbit": 0.0}, "dissociation_energy_of_HCOOH⁺_into_these_in_ωB97M-V_eV": 1.06}, {"dissociative ionisation": "e⁻ + HCOOH → O2CH + H⁺ + 2 e⁻", "eV": {"ωB97M-V": 18.21, "PBE0-D3(BJ)": 18.18, "r²SCAN-D4": 17.99, "B2GP-PLYP-D3(BJ)": 18.36, "CCSD(T)": 18.43}, "agreement": "They agree on its sign, and span 0.44 eV (2% of ωB97M-V's).", "of_which_eV": {"zero-point": -0.44, "spin–orbit": 0.0}, "dissociation_energy_of_HCOOH⁺_into_these_in_ωB97M-V_eV": 7.07}, {"dissociative attachment": "e⁻ + HCOOH → O2CH⁻ + H", "eV": {"ωB97M-V": 1.26, "PBE0-D3(BJ)": 1.21, "r²SCAN-D4": 1.18, "B2GP-PLYP-D3(BJ)": 1.17, "CCSD(T)": 1.25}, "agreement": "They agree on its sign, and span 0.09 eV (7% of ωB97M-V's).", "of_which_eV": {"zero-point": -0.38, "spin–orbit": 0.0}}, {"dissociative attachment": "e⁻ + HCOOH → O2CH + H⁻", "eV": {"ωB97M-V": 3.99, "PBE0-D3(BJ)": 3.96, "r²SCAN-D4": 3.71, "B2GP-PLYP-D3(BJ)": 4.27, "CCSD(T)": 4.11}, "agreement": "They agree on its sign, and span 0.56 eV (14% of ωB97M-V's).", "of_which_eV": {"zero-point": -0.44, "spin–orbit": 0.0}}, {"ion pair": "e⁻ + HCOOH → O2CH⁺ (rearranged) + H⁻ + e⁻", "eV": {"ωB97M-V": 11.44, "PBE0-D3(BJ)": 11.61, "r²SCAN-D4": 11.51, "B2GP-PLYP-D3(BJ)": 11.63, "CCSD(T)": 11.53}, "agreement": "They agree on its sign, and span 0.19 eV (2% of ωB97M-V's).", "of_which_eV": {"zero-point": -0.34, "spin–orbit": 0.0}}]}, {"parts": [{"species": "HOCO", "name": "hydroxyformyl radical", "spins": {"HOCO": "doublet", "HOCO⁺": "singlet", "HOCO⁻": "singlet"}, "in_ωB97M-V_eV": {"adiabatic ionisation energy": 7.96, "adiabatic electron affinity": 1.52}}, {"species": "H", "name": "hydrogen atom", "spins": {"H": "doublet", "H⁺": "singlet", "H⁻": "singlet"}, "in_ωB97M-V_eV": {"adiabatic ionisation energy": 13.45, "adiabatic electron affinity": 0.76}}], "thresholds": [{"bond dissociation energy at 0 K": "HCOOH → HOCO + H", "eV": {"ωB97M-V": 4.25, "PBE0-D3(BJ)": 4.1, "r²SCAN-D4": 4.07, "B2GP-PLYP-D3(BJ)": 4.16, "CCSD(T)": 4.25}, "agreement": "They agree on its sign, and span 0.18 eV (4% of ωB97M-V's).", "of_which_eV": {"zero-point": -0.36, "spin–orbit": 0.0}}, {"dissociative ionisation": "e⁻ + HCOOH → HOCO⁺ + H + 2 e⁻", "eV": {"ωB97M-V": 12.2, "PBE0-D3(BJ)": 12.19, "r²SCAN-D4": 12.19, "B2GP-PLYP-D3(BJ)": 12.14, "CCSD(T)": 12.25}, "agreement": "They agree on its sign, and span 0.11 eV (1% of ωB97M-V's).", "of_which_eV": {"zero-point": -0.34, "spin–orbit": 0.0}, "dissociation_energy_of_HCOOH⁺_into_these_in_ωB97M-V_eV": 1.06}, {"dissociative ionisation": "e⁻ + HCOOH → HOCO + H⁺ + 2 e⁻", "eV": {"ωB97M-V": 17.7, "PBE0-D3(BJ)": 17.74, "r²SCAN-D4": 17.67, "B2GP-PLYP-D3(BJ)": 17.73, "CCSD(T)": 17.85}, "agreement": "They agree on its sign, and span 0.18 eV (1% of ωB97M-V's).", "of_which_eV": {"zero-point": -0.36, "spin–orbit": 0.0}, "dissociation_energy_of_HCOOH⁺_into_these_in_ωB97M-V_eV": 6.56}, {"dissociative attachment": "e⁻ + HCOOH → HOCO⁻ + H", "eV": {"ωB97M-V": 2.72, "PBE0-D3(BJ)": 2.83, "r²SCAN-D4": 2.79, "B2GP-PLYP-D3(BJ)": 2.76, "CCSD(T)": 2.74}, "agreement": "They agree on its sign, and span 0.11 eV (4% of ωB97M-V's).", "of_which_eV": {"zero-point": -0.41, "spin–orbit": 0.0}}, {"dissociative attachment": "e⁻ + HCOOH → HOCO + H⁻", "eV": {"ωB97M-V": 3.48, "PBE0-D3(BJ)": 3.52, "r²SCAN-D4": 3.39, "B2GP-PLYP-D3(BJ)": 3.65, "CCSD(T)": 3.53}, "agreement": "They agree on its sign, and span 0.26 eV (7% of ωB97M-V's).", "of_which_eV": {"zero-point": -0.36, "spin–orbit": 0.0}}, {"ion pair": "e⁻ + HCOOH → HOCO⁺ + H⁻ + e⁻", "eV": {"ωB97M-V": 11.44, "PBE0-D3(BJ)": 11.61, "r²SCAN-D4": 11.51, "B2GP-PLYP-D3(BJ)": 11.63, "CCSD(T)": 11.53}, "agreement": "They agree on its sign, and span 0.19 eV (2% of ωB97M-V's).", "of_which_eV": {"zero-point": -0.34, "spin–orbit": 0.0}}]}, {"parts": [{"species": "HOCH", "spins": {"HOCH": "singlet", "HOCH⁺": "doublet"}, "in_ωB97M-V_eV": {"adiabatic ionisation energy": 8.86}, "notes": ["The lowest form found of HOCH⁻ doesn't hold its electron in ωB97M-V."]}, {"species": "O", "name": "oxygen atom", "spins": {"O": "triplet", "O⁺": "quartet", "O⁻": "doublet"}, "in_ωB97M-V_eV": {"adiabatic ionisation energy": 13.79, "adiabatic electron affinity": 1.47}}], "thresholds": [{"bond dissociation energy at 0 K": "HCOOH → HOCH + O", "eV": {"ωB97M-V": 7.51, "PBE0-D3(BJ)": 7.65, "r²SCAN-D4": 7.77, "B2GP-PLYP-D3(BJ)": 7.54, "CCSD(T)": 7.47}, "agreement": "They agree on its sign, and span 0.30 eV (4% of ωB97M-V's).", "of_which_eV": {"zero-point": -0.19, "spin–orbit": 0.0}}, {"dissociative ionisation": "e⁻ + HCOOH → HOCH⁺ + O + 2 e⁻", "eV": {"ωB97M-V": 16.37, "PBE0-D3(BJ)": 16.31, "r²SCAN-D4": 16.34, "B2GP-PLYP-D3(BJ)": 16.26, "CCSD(T)": 16.35}, "agreement": "They agree on its sign, and span 0.11 eV (1% of ωB97M-V's).", "of_which_eV": {"zero-point": -0.22, "spin–orbit": 0.0}, "dissociation_energy_of_HCOOH⁺_into_these_in_ωB97M-V_eV": 5.24}, {"dissociative ionisation": "e⁻ + HCOOH → HOCH + O⁺ + 2 e⁻", "eV": {"ωB97M-V": 21.3, "PBE0-D3(BJ)": 21.48, "r²SCAN-D4": 21.46, "B2GP-PLYP-D3(BJ)": 21.19, "CCSD(T)": 20.97}, "agreement": "They agree on its sign, and span 0.51 eV (2% of ωB97M-V's).", "of_which_eV": {"zero-point": -0.19, "spin–orbit": 0.0}, "dissociation_energy_of_HCOOH⁺_into_these_in_ωB97M-V_eV": 10.16}, {"dissociative attachment": "e⁻ + HCOOH → HOCH + O⁻", "eV": {"ωB97M-V": 6.04, "PBE0-D3(BJ)": 6.28, "r²SCAN-D4": 6.28, "B2GP-PLYP-D3(BJ)": 6.17, "CCSD(T)": 6.08}, "agreement": "They agree on its sign, and span 0.24 eV (4% of ωB97M-V's).", "of_which_eV": {"zero-point": -0.19, "spin–orbit": 0.0}}, {"ion pair": "e⁻ + HCOOH → HOCH⁺ + O⁻ + e⁻", "eV": {"ωB97M-V": 14.9, "PBE0-D3(BJ)": 14.95, "r²SCAN-D4": 14.86, "B2GP-PLYP-D3(BJ)": 14.88, "CCSD(T)": 14.96}, "agreement": "They agree on its sign, and span 0.10 eV (1% of ωB97M-V's).", "of_which_eV": {"zero-point": -0.22, "spin–orbit": 0.0}}]}], "notes": ["In ωB97M-V the lowest dissociative ionisation here is e⁻ + HCOOH → HOCO⁺ + H + 2 e⁻, at 12.20 eV. It's the lowest in the other methods too.", "In ωB97M-V the lowest dissociative attachment here is e⁻ + HCOOH → O2CH⁻ + H, at 1.26 eV. It's the lowest in the other methods too."]}, "structures": [{"species": "HCOOH", "spin": "singlet", "starts_relaxed": {"by the learned potential": 24, "by DFT": 3}, "in_ωB97X-D3(BJ)": {"parts": [{"part": "OH", "count": 1, "distances_Å": {"C–O": 1.342, "O–H": 0.97}, "Hirshfeld_charge_e": 0.02}, {"part": "CH", "count": 1, "distances_Å": {"C–H": 1.098}, "Hirshfeld_charge_e": 0.26}, {"part": "O", "count": 1, "distances_Å": {"C–O": 1.197}, "Hirshfeld_charge_e": -0.28}], "zero_point_energy_eV": 0.929, "harmonic_wavenumbers_cm⁻¹": "636 683 1070 1152 1318 1410 1852 3088 3778", "atoms_Å": "O 0.000 0.000 0.000; C -0.457 0.868 -0.916; O 0.128 1.845 -1.284; H 0.869 0.319 0.290; H -1.445 0.549 -1.275"}}, {"species": "HCOOH⁺", "spin": "doublet", "⟨S²⟩_in_ωB97M-V": 0.76, "starts_relaxed": {"by the learned potential": 32, "by DFT": 8}, "in_ωB97X-D3(BJ)": {"parts": [{"part": "OH", "count": 1, "distances_Å": {"C–O": 1.268, "O–H": 0.981}, "Hirshfeld_charge_e": 0.28, "Hirshfeld_spin": 0.05}, {"part": "CH", "count": 1, "distances_Å": {"C–H": 1.104}, "Hirshfeld_charge_e": 0.56, "Hirshfeld_spin": 0.1}, {"part": "O", "count": 1, "distances_Å": {"C–O": 1.254}, "Hirshfeld_charge_e": 0.16, "Hirshfeld_spin": 0.85}], "zero_point_energy_eV": 0.885, "harmonic_wavenumbers_cm⁻¹": "494 715 1024 1177 1215 1394 1584 3039 3637", "atoms_Å": "O 0.000 0.000 0.000; C -0.484 0.767 -0.886; O 0.070 1.797 -1.338; H 0.882 0.252 0.348; H -1.475 0.530 -1.312"}}], "run_times": ["search over shapes, conformers and spins, with the learned potential OrbMol-v2, 4 runs (3 to 5 atoms): 11 to 17 s each on 4 vCPUs (AMD EPYC).", "ωB97X-D3(BJ) relaxations of a neutral species, with its vibrations, and its single points in four functionals and with spin–orbit coupling, and its ions at that structure, its Hartree–Fock orbitals and its dipole in small fields, in PySCF, 8 runs (1 to 5 atoms): 6 to 156 s each on 4 vCPUs (AMD EPYC).", "CCSD(T) in a quadruple-zeta basis, in PySCF, 22 runs (1 to 5 atoms): 4 to 239 s each on 4 vCPUs (AMD EPYC, Intel Xeon).", "search over the ions' shapes, conformers and spins, with the learned potential OrbMol-v2, 5 runs (3 to 5 atoms): 19 to 31 s each on 4 vCPUs (AMD EPYC).", "ωB97X-D3(BJ) relaxations of a cation, with its vibrations, and its single points in four functionals and with spin–orbit coupling, in PySCF, 8 runs (1 to 5 atoms): 4 to 100 s each on 4 vCPUs (AMD EPYC).", "ωB97X-D3(BJ) relaxations of an anion, in PySCF, 2 runs (4 to 5 atoms): 48 to 176 s each on 4 vCPUs (AMD EPYC).", "ωB97X-D3(BJ) relaxations of an anion, with its vibrations, and its single points in four functionals and with spin–orbit coupling, in PySCF, 6 runs (1 to 4 atoms): 4 to 104 s each on 4 vCPUs (AMD EPYC)."]}